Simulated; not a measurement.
{"formula": "Sc8Co2Ru", "space_group": "C2/m", "property": "plasma frequency and Fermi velocity", "method": {"name": "r²SCAN", "program": "The DFT code and BoltzTraP2 26.3.1", "known_error": "In our tests on 28 metals, its plasma frequencies missed the measured ones by 13% in the median and were mostly too high, most of all in the magnets Fe and FeSn, at 1.7 and 2.6 times the measured."}, "notes": ["BoltzTraP2 interpolated the bands from 2118 irreducible k-points. The sums over the Fermi surface are at 300 K, without spin–orbit coupling. The plasma frequency is Drude's, unscreened. All electrons are taken to have one mean free path λ, which isn't calculated. Correlations that make electrons heavier are left out.", "The remaining notes are on the crystal's structure and ground state.", "r²SCAN puts the magnetic metals Cr, Fe and Co too low in energy beside many of their compounds, so one that has been made can seem unstable, most of all where that element is among its competing phases."], "values": {"plasma_frequency_eV": 2.28, "rms_fermi_velocity_1e5_m_per_s": 1.94, "resistivity_times_mean_free_path_1e-16_ohm_m2": 19.9, "lowest_plasma_frequency_eV": 1.48, "highest_plasma_frequency_eV": 2.83, "resistivity_times_mean_free_path_along_best_axis_1e-16_ohm_m2": 12.8, "resistivity_times_mean_free_path_along_worst_axis_1e-16_ohm_m2": 44.0}, "structure": {"cell": {"a": 15.64, "b": 4.604, "c": 6.247, "beta": 108.36}, "sites": [["Sc", "4i", 0.0985, 0, 0.4601], ["Sc", "4i", 0.1719, 0, 0.9712], ["Sc", "4i", 0.3028, 0, 0.687], ["Sc", "4i", 0.4663, 0, 0.2067], ["Co", "4i", 0.3174, 0, 0.3111], ["Ru", "2a", 0, 0, 0]], "relaxed_in": "r²SCAN", "starting_structure": "a calculated one from the Alexandria database"}, "ground_state": {"method": "r²SCAN", "program": "dft", "energy_above_hull_meV_per_atom": 39, "magnetic_order": "none"}, "notes_on_the_results": {"notes": ["The plasma frequency is 2.83 eV along b, 2.32 at 2° from c and 1.48 at 2° from the normal to the bc plane, with a root mean square of 2.28. On their own k-mesh, these sums have 1.03 states per eV and atom at the Fermi level.", "The resistivity times λ is 12.8 × 10⁻¹⁶ Ω m² along b, 20.1 along c and 44.0 normal to the bc plane, with a harmonic mean of 19.9."]}, "run_times": {"this_property": ["r²SCAN single point with band energies, 8 runs (11 atoms, 243 k-points): from 16 s (bands at 112 k-points) to 47 s (bands at 1,059 k-points) on 16 vCPUs (AMD EPYC), summing to 3.9 min.", "BoltzTraP2, band interpolation and Boltzmann transport, 4 runs (11 atoms, 7 bands): from 3 s (112 irreducible k-points) to 21 s (2,118 irreducible k-points) on 4 vCPUs (AMD EPYC), summing to 34 s.", "Together these used 64 vCPU-minutes."]}}